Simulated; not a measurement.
{"material": "amorphous Ba₅₀Hf₂₇Ta₂₃ oxide", "nominal_atomic_percent": {"Ba": 19.12, "Hf": 10.33, "O": 61.76, "Ta": 8.8}, "how_its_cells_were_made": "The learned potential PET-MAD-S 1.6 cooled 6 melts of about 99 atoms (starting temperature 4500 K) at 99 K/ps, with its pressure corrected to DFT's, to 45% of their starting temperature, and then to 300 K in a few ps. VASP, in r²SCAN+rVV10 without spin, then relaxed each glass's atoms and volume at 0 K. Springs kept the hot anions from pairing. So fast a quench leaves more disorder than a real glass has, and the composition may really crystallise or unmix.", "cell": "Number 6 of 6. One cell's values scatter about the glass's.", "atoms_in_the_cell": {"Ba": 19, "Hf": 11, "O": 61, "Ta": 8}, "structure": {"method": "A learned potential's quench, last relaxed in r²SCAN+rVV10 by our DFT code.", "cubic_cell_side_angstrom": 11.908, "positions_angstrom": {"Ba": [[2.22, 10.31, 4.11], [7.75, 7.15, 4.68], [7.44, 0.89, 6.87], [0.91, 10.41, 0.48], [5.08, 4.68, 11.27], [2.47, 3.01, 2.12], [0.6, 5.88, 0.72], [1.6, 1.71, 10.14], [6.98, 8.79, 9.74], [1.64, 1.99, 6.12], [0.72, 5.8, 6.12], [4.17, 7.7, 7.63], [7.12, 4.79, 7.91], [9.75, 0.24, 2.81], [6.49, 9.42, 1.77], [0.52, 7.87, 9.59], [9.99, 11.57, 10.1], [8.23, 5.45, 1.21], [10.56, 3.09, 7.81]], "Hf": [[4.43, 4.19, 5.14], [8.26, 2.72, 10.72], [5.7, 0.25, 10.46], [3.38, 6.94, 3.97], [5.45, 10.06, 5.07], [4.99, 1.14, 4.07], [10.65, 3.87, 3.56], [7.65, 3.52, 4.42], [11.31, 7.77, 3.47], [6.77, 1.74, 1.5], [1.01, 11.03, 7.99]], "O": [[1.54, 7.72, 4.05], [8.88, 5.02, 3.82], [6.79, 3.54, 2.3], [4.67, 1.59, 2.04], [9.53, 11.35, 5.66], [3.48, 6.01, 5.78], [3.77, 9.83, 0.93], [2.78, 9.93, 7.42], [3.46, 2.41, 4.37], [11.59, 5.82, 3.44], [6.95, 0.85, 3.29], [7.09, 9.57, 4.26], [4.69, 11.04, 3.34], [4.39, 7.71, 2.37], [8.33, 2.06, 8.91], [11.45, 9.45, 7.35], [3.14, 3.71, 10.08], [10.73, 6.46, 7.91], [1.28, 3.71, 8.0], [4.28, 8.51, 5.0], [11.77, 8.25, 1.65], [3.68, 0.49, 11.46], [8.02, 7.35, 7.28], [11.62, 2.33, 2.51], [5.92, 2.54, 5.15], [10.26, 8.24, 5.49], [6.24, 5.1, 5.13], [5.98, 11.67, 0.7], [7.67, 4.55, 10.61], [2.01, 8.09, 11.64], [3.22, 5.9, 0.73], [8.32, 3.32, 6.29], [10.37, 4.27, 1.4], [4.61, 11.9, 5.8], [5.69, 10.01, 7.1], [11.42, 9.94, 3.8], [10.65, 7.21, 11.39], [0.81, 3.34, 0.11], [5.1, 7.55, 11.29], [10.06, 10.17, 0.47], [2.17, 6.27, 8.4], [11.65, 3.64, 5.28], [2.34, 0.12, 2.09], [8.7, 1.81, 0.72], [8.06, 8.07, 0.22], [11.47, 0.78, 0.17], [4.64, 10.51, 9.57], [10.29, 2.93, 10.69], [11.75, 0.73, 8.21], [6.32, 2.09, 11.3], [4.79, 5.42, 8.73], [7.37, 11.25, 10.15], [0.68, 10.47, 9.82], [3.75, 3.57, 6.93], [2.63, 0.44, 8.07], [5.34, 0.84, 8.52], [0.6, 11.33, 5.85], [3.55, 5.0, 3.46], [9.51, 8.94, 9.04], [9.42, 7.77, 2.56], [9.24, 2.43, 3.85]], "Ta": [[4.25, 11.25, 7.87], [3.02, 4.55, 8.44], [9.78, 7.96, 7.5], [4.0, 11.7, 1.26], [3.67, 7.71, 0.52], [10.96, 10.25, 5.61], [11.09, 2.6, 0.56], [9.86, 8.36, 0.71]]}}, "density": {"method": "The volume that VASP's r²SCAN+rVV10 gave after the learned potential's quench.", "known_error": "It was 4% from the measured density (root mean square) in 45 oxide glasses and dense films.", "g_per_cm3": 6.88}, "thermal_conductivity": {"method": "Calculated by the harmonic theory of Allen and Feldman, in r²SCAN+rVV10 without spin, by our plane-wave PAW DFT code. That relaxed the cell's atoms again at its volume, to 0.003 eV/Å, and found its force constants by perturbation theory, at 500 eV and Γ. They were interpolated to 4×4×4 wavevectors, with the long-ranged forces of the Born charges. A mode's diffusivity sums its couplings to the others by the heat flux, and we gave that sum's delta function a Gaussian's standard deviation of 0.85 meV, which is four spacings of the lower half of the modes. The modes have Bose–Einstein statistics, and the structure is frozen at every temperature. Anharmonicity, the long free paths of sound waves, any electrons' heat and a film's interfaces are left out.", "known_error": "It usually reads low, and it failed its check on films. For about 55 bulk oxide glasses at room temperature, it gave a median 0.8 of the measured value, and 0.65 to 1.1 for eight in ten. About a quarter of those were measured as diffusivities, which we multiplied by our own heat capacities. For 19 oxide and nitride films the median was 0.8 too, but that range was 0.5 to 1.6, and it predicted the changes between one laboratory's films no better than assuming none. In–Zn and In–Ga–Zn oxides read 0.45 to 0.75, and no oxide of Hf or Zr could be checked. Other temperatures are nearly unchecked, and the cold values can be much lower still, as Si₃N₄'s was at 100 K.", "cautions": ["Some of these results are doubtful; see the notes after them."], "at_300_k_w_per_m_k": 0.509, "along_x_y_and_z_at_300_k_w_per_m_k": [0.499, 0.512, 0.515], "by_temperature_w_per_m_k": {"100 K": 0.318, "150 K": 0.393, "200 K": 0.446, "250 K": 0.483, "300 K": 0.509, "400 K": 0.54, "500 K": 0.558, "600 K": 0.568}, "notes_on_the_results": {"cautions": ["In this cell, some interpolated modes away from Γ are imaginary, and are left out."]}}, "dielectric_response": {"method": "Perturbation theory in r²SCAN+rVV10 by our DFT code, on a shifted 2×2×2 mesh, with the ions' part from the harmonic modes at Γ. One soft mode can dominate that part in a cell.", "known_error": "These weren't themselves checked against measurements. In 356 oxide cells both constants were a median 2% above those of a method in VASP, whose static constant erred by about 25% against measured oxides. That one was 1.6 to 1.8 times too high for five of nine films with much La or Zr, and only 0.4 to 0.6 of the four highest measured constants, those of Nb₂O₅, SrTa₂O₆, LaLuO₃ and a bismuth borate.", "electronic_dielectric_constant": 3.62, "static_dielectric_constant": 14.2, "mean_born_charges_e": {"Ba": 2.76, "Hf": 4.4, "O": -2.29, "Ta": 4.81}}, "run_times": ["r²SCAN+rVV10 relaxation, perturbation theory with a field and Allen–Feldman sums in our DFT code (99 atoms): 815 s on 16 vCPUs (AMD EPYC)."]}